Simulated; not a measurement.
{"formula": "YAg2Cl5", "space_group": "C2/c", "property": "relaxed structure and formation energy", "method": {"name": "r²SCAN+rVV10", "program": "dft"}, "notes": ["The hull is built from a list of measured and predicted phases of these elements, in the same method. Most of those were relaxed by a learned potential and then loosely by DFT, which in a few left the potential's cell as it was.", "In our tests the cohesive energies of 22 transition metals missed by 0.4 eV per atom on average, and a compound carries its elements' errors in proportion.", "A label such as Cl1 counts that element's sites, in the structure's order.", "Our list of phases has no other structure of this formula, so none was compared.", "r²SCAN+rVV10 puts Cu's and Ag's filled d levels too high, so such a compound's gap is typically 1 to 2 eV too narrow, and can close."], "structure": {"cell": {"a": 12.637, "b": 6.972, "c": 9.687, "beta": 110.28}, "sites": [["Ag", "8f", 0.1203, 0.4684, 0.1966], ["Y", "4a", 0, 0, 0], ["Cl", "4e", 0, 0.8333, 0.25], ["Cl", "8f", 0.0926, 0.3212, 0.4503], ["Cl", "8f", 0.2001, 0.1423, 0.1339]], "relaxed_in": "r²SCAN+rVV10", "before_relaxation": {"source": "a calculated one from the Alexandria database", "space_group": "C2/c", "cell": {"a": 13.126, "b": 7.343, "c": 9.876, "beta": 112.51}, "sites": [["Ag", "8f", 0.1292, 0.4362, 0.1929], ["Y", "4a", 0, 0, 0], ["Cl", "4e", 0, 0.8569, 0.25], ["Cl", "8f", 0.0774, 0.3195, 0.4515], ["Cl", "8f", 0.2047, 0.1187, 0.1347]]}}, "values": {"formation_energy_eV_per_atom": -1.655, "energy_above_hull_meV_per_atom": 34, "cohesive_energy_eV_per_atom": 3.81, "band_gap_eV": 3.2, "gap_is_direct": false, "least_direct_gap_eV": 3.36, "density_g_per_cm3": 4.0, "volume_Å3_per_atom": 25.02, "magnetic_order": "none", "dimensions_of_bonding": 3, "is_polar": false, "nearest_neighbours_Å": {"Ag–Cl": 2.59, "Y–Cl": 2.61}, "neighbours": {"Ag": "6 Cl at 2.59 to 3.10 Å [AgCl₆ octahedron, uneven bonds, angles 77 to 103°]", "Y": "6 Cl (2 at 2.61, 2 at 2.65 and 2 at 2.69 Å) [YCl₆ octahedron, angles 86 to 94°]", "Cl1": "2 Y at 2.69 Å (129° apart) and 2 Ag at 3.10 Å", "Cl2": "1 Y at 2.65 Å and 3 Ag (1 at 2.72, 1 at 2.77 and 1 at 2.80 Å)", "Cl3": "2 Ag at 2.59 and 2.64 Å and 1 Y at 2.61 Å"}, "shortest_distances_of_other_pairs_Å": {"Ag–Ag": 3.53, "Ag–Y": 3.82}, "lowest_mixture_of_other_formulas": [{"formula": "AgCl", "space_group": "Fm-3m", "share_of_atoms": 0.5, "formation_energy_eV_per_atom": -0.673, "structure_is_from": "the Materials Project"}, {"formula": "YCl3", "space_group": "Cmcm", "share_of_atoms": 0.5, "formation_energy_eV_per_atom": -2.705, "structure_is_from": "our own calculations"}], "energy_above_that_mixture_meV_per_atom": 34}, "notes_on_the_results": {"notes": ["DFT reaches this structure both by itself and after a learned potential has taken the relaxation's first steps. No distortion of lower symmetry was looked for, except any that an order of spins or orbitals brings, so the crystal may be unstable against one.", "Through its 6 Cl, Ag shares a face with 1 Ag, edges with 1 Ag and 2 Y, and corners with 4 Ag (Ag–Cl–Ag 124 to 125°) and 3 Y. Through its 6 Cl, Y shares edges with 4 Ag, and corners with 6 Ag and 2 Y (Y–Cl–Y 129°).", "The formation energy is relative to fcc Ag, hcp Y (ferromagnetic in r²SCAN+rVV10, unlike the real metal; the moments lower that metal by about 40 meV per Y atom) and Cl₂ molecules.", "The YCl₃ in the mixture lies 29 meV per atom below a measured form, which is in space group C2/m (COD 1528118).", "No moments survive from a start with parallel spins.", "The band gap is indirect, from the zone-boundary point k = (1, 0, 0) to Γ. The least direct gap lies at Γ. Here k is in the reciprocal axes of the conventional cell."], "on_the_method": {"known_error": "On compounds with a large volume per atom in our tests, it missed measured formation enthalpies by 0.06 eV per atom and volumes by 1.7% on average. Its competing phases and elements may have used any of our builds. Put on one zero, their energies agreed within 0.13 meV per atom in nine of ten, but about one magnetic run in fifty ended in another state."}}, "run_times": {"relaxation_and_ground_state": ["The learned potential PET-MAD, first guess at the structure, which DFT may not use (16 atoms): 17 s on 4 vCPUs (AMD EPYC).", "r²SCAN+rVV10 single point, 3 runs (16 atoms): from 10 s (98 k-points) to 12 s (3×3×3 k-mesh, spin-polarised) on 16 vCPUs (Intel Xeon), summing to 33 s.", "r²SCAN+rVV10 relaxation, 3 runs (16 atoms): from 8 s (15 k-points, 5 steps) to 19 s (30 k-points, 9 steps) on 16 vCPUs (Intel Xeon), summing to 43 s.", "r²SCAN+rVV10 single point with band energies, 2 runs (16 atoms, 30 k-points): 14 s (bands at 73 k-points) and 14 s (bands at 25 k-points) on 16 vCPUs (Intel Xeon).", "Together these used 29 vCPU-minutes."]}}